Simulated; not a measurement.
{"property": "binding energies and charge levels of a defect pair", "host": "rutile SnO₂", "formula": "SnO2", "space_group": "P4_2/mnm", "defect": "Sb on a site of Sn next to a vacancy of Sn", "symbol": "Sb_Sn–v_Sn", "method": "The defects' values and the gaps are calculated by DFT, and not measured. The main ones are the hybrid HSE06's, with PBE0's and r²SCAN's beside them where those were obtained. The program is the DFT code (and for some runs version 0.2.0), a plane-wave PAW code, at 420 eV, with one mean-value k-point in each supercell. In every functional the cell is held at r²SCAN's lattice, and the host's sites and the distances between them are r²SCAN's. At each charge r²SCAN relaxed many starts in the small cell (sites, bonds made or broken, spins and random moves), and the best of those in the main cell. HSE06 then relaxed the best few at the charges that might be stable, with further starts where a carrier might settle on one atom. PBE0, whose gap is wider, relaxed HSE06's lowest states again. Charged cells have Kumagai and Oba's correction (Phys. Rev. B 89, 195205), by our own code, with the static permittivity. Band edges are the perfect crystal's in the same functional, a hybrid's from a coarse mesh plus r²SCAN's change to a fine one, and they aren't shifted to the measured gap. As a check of the size, r²SCAN's lowest structures were relaxed again in the large cell. There is no spin–orbit coupling, dispersion term or vibrational energy. Each run's spin is collinear and fixed. Open shells with no net spin were tried only on dangling bonds in a covalent crystal, or where some moments had turned over by themselves. Holes on separate anions were mostly tried only with parallel spins, so their net spin is undecided.", "known_error": "Against 60 measured levels of pairs, most of them in Si and none a deep one in an oxide, this method's HSE06 missed by 0.09 eV on average and by at most 0.42, so close levels or spins may be in the wrong order, and 14 of the 60 came out metastable or at or beyond a band's edge. Against 18 measured binding energies HSE06 missed by 0.21 eV on average and by at most 0.74, nearly always binding too strongly. Other functionals' values weren't checked against measurements. Levels in wide-gap oxides and nitrides are probably less sure, since they move with the share of exact exchange. The large cell moved about 95% of r²SCAN's levels and bindings by 0.09 eV or less, though it tends to move a layered host's further. Searching 61 defects again, with three times the random moves, found a lower state in HSE06 for 5 of them, by 0.2 to 0.5 eV, and at 7 of 183 stable charges.", "definitions": "The two parts are nearest neighbours of their kinds of site, and an interstitial lies beside its partner or on an atom beside it. A binding energy is the separate parts' energy less the pair's, so it's positive where they attract. At a fixed charge the parts share it in the cheapest way that their counted states allow, which may leave a hole (h⁺) or an electron (e⁻) to the crystal. At a given Fermi level each has its own stable charge, and electrons come and go at that level. A neutral defect is the lowest of its neutral state and its charged ones with their carriers given to the crystal, at the band's edge or self-trapped. Each charge has the lowest sites, shape and spin that were found for it, so a level may join states on unlike sites. Levels are thermodynamic. Stable charges, structures and unlabelled values are HSE06's. A level at or just beyond an edge is of a localised state, and may lie inside the real gap, above all where HSE06's is too narrow. Another functional's values are for the same charges, from its own valence band, and may lie outside its own gap. They're left out where no such state was obtained in it, or its lowest isn't counted. A state isn't counted if a carrier has over 30% of its weight spread on the far half of the atoms, so shallow, hydrogen-like levels are missing, and such a donor or acceptor shows as charged across the gap. Nor is one in which the host breaks down at an extreme charge, by joining its anions with more holes than the parts bring or by further atoms leaving their sites, though most that have a milder charge's shape do count, as do most pairs with v_O at +2. Such states weren't searched in full. A state's energy is its cell's less the perfect cell's, with its electrons exchanged at the valence band's top and no reservoir for its atoms. Its nearest atoms are in Å from its middle. An atom's moment is the spin in its share of the cell, which can be a neighbour's dangling bond's. A small v is a vacancy.", "notes_with_values_in_HSE06_unless_they_name_another_method": ["Some of these results are doubtful; see the notes after them."], "band_gap_eV": {"HSE06": 2.84, "PBE0": 3.55, "r2SCAN": 1.77}, "binding_energies": {"at_fixed_charge": [{"reaction": "Sb_Sn(+1) + v_Sn(0) → Sb_Sn–v_Sn(+1)", "binding_eV": {"HSE06": 0.61, "PBE0": 0.61, "r2SCAN": 0.68, "r2SCAN_in_the_large_cell": 0.71}}, {"reaction": "Sb_Sn(+1) + v_Sn(-1) → Sb_Sn–v_Sn(0)", "binding_eV": {"HSE06": 1.12, "PBE0": 1.12, "r2SCAN": 1.1, "r2SCAN_in_the_large_cell": 1.13}}, {"reaction": "Sb_Sn(+1) + v_Sn(-3) → Sb_Sn–v_Sn(-2)", "binding_eV": {"HSE06": 1.75, "PBE0": 1.75, "r2SCAN": 1.65, "r2SCAN_in_the_large_cell": 1.68}}, {"reaction": "Sb_Sn(+1) + v_Sn(-4) → Sb_Sn–v_Sn(-3)", "binding_eV": {"HSE06": 1.98, "PBE0": 1.98, "r2SCAN": 1.97, "r2SCAN_in_the_large_cell": 2.02}}], "by_fermi_level_in_HSE06": [{"fermi_level": "the valence band's top", "reaction": "Sb_Sn(+1) + v_Sn(0) → Sb_Sn–v_Sn(+1)", "doubt": "Undecided, since in HSE06 it would move by -1.3 eV with the rearranged states that aren't counted.", "binding_eV": {"HSE06": 0.61}}, {"fermi_level": "mid-gap", "reaction": "Sb_Sn(+1) + v_Sn(0) + e⁻ → Sb_Sn–v_Sn(0)", "binding_eV": {"HSE06": 0.61}}, {"fermi_level": "the conduction band's bottom", "reaction": "Sb_Sn(+1) + v_Sn(-4) → Sb_Sn–v_Sn(-3)", "binding_eV": {"HSE06": 1.98}}], "between_neutral_defects_in_HSE06": {"binding_eV": {"HSE06": 2.04}, "with_their_carriers_in_the_crystal": ["Sb_Sn(+1)"]}, "further_apart_in_r2SCAN": {"charge": -3, "about": "Some pairings beyond nearest neighbours, on the nearest pair's kinds of site, each relaxed once at its spin, with no search. A negative energy means that it's bound more strongly.", "pairings": [{"sites_apart_Å": 4.76, "energy_above_the_nearest_pair_eV": {"r2SCAN": 0.9}}, {"sites_apart_Å": 4.76, "energy_above_the_nearest_pair_eV": {"r2SCAN": 0.96}}]}}, "stable_charges_in_HSE06": [1, 0, -2, -3], "charge_transition_levels": [{"transition": "(+1/0)", "above_valence_band_eV": {"HSE06": 1.42, "PBE0": 1.8, "r2SCAN": 0.68, "r2SCAN_in_the_large_cell": 0.63}, "below_conduction_band_in_HSE06_eV": 1.42}, {"transition": "(0/-2)", "above_valence_band_eV": {"HSE06": 1.95, "PBE0": 2.33, "r2SCAN": 0.97, "r2SCAN_in_the_large_cell": 0.97}, "below_conduction_band_in_HSE06_eV": 0.89}, {"transition": "(-2/-3)", "above_valence_band_eV": {"HSE06": 2.23, "PBE0": 2.63, "r2SCAN": 1.36, "r2SCAN_in_the_large_cell": 1.32}, "below_conduction_band_in_HSE06_eV": 0.61}], "levels_of_metastable_charges_between": [{"transition": "(0/-1)", "above_valence_band_eV": {"HSE06": 2.2, "r2SCAN": 1.03}, "below_conduction_band_in_HSE06_eV": 0.65}, {"transition": "(-1/-2)", "above_valence_band_eV": {"HSE06": 1.7, "r2SCAN": 0.9}, "below_conduction_band_in_HSE06_eV": 1.14}], "parts_alone": {"Sb_Sn": {"stable_charges_in_HSE06": [1], "charge_transition_levels": []}, "v_Sn": {"stable_charges_in_HSE06": [0, -1, -3, -4], "charge_transition_levels": [{"transition": "(0/-1)", "above_valence_band_eV": {"HSE06": 1.92, "PBE0": 2.31, "r2SCAN": 1.1, "r2SCAN_in_the_large_cell": 1.05}, "below_conduction_band_in_HSE06_eV": 0.92}, {"transition": "(-1/-3)", "above_valence_band_eV": {"HSE06": 2.26, "PBE0": 2.65, "r2SCAN": 1.24, "r2SCAN_in_the_large_cell": 1.24}, "below_conduction_band_in_HSE06_eV": 0.58}, {"transition": "(-3/-4)", "above_valence_band_eV": {"HSE06": 2.45, "PBE0": 2.85, "r2SCAN": 1.67, "r2SCAN_in_the_large_cell": 1.66}, "below_conduction_band_in_HSE06_eV": 0.39}], "levels_of_metastable_charges_between": [{"transition": "(-1/-2)", "above_valence_band_eV": {"HSE06": 2.32, "PBE0": 2.7, "r2SCAN": 1.22, "r2SCAN_in_the_large_cell": 1.21}, "below_conduction_band_in_HSE06_eV": 0.52}, {"transition": "(-2/-3)", "above_valence_band_eV": {"HSE06": 2.21, "PBE0": 2.6, "r2SCAN": 1.27, "r2SCAN_in_the_large_cell": 1.27}, "below_conduction_band_in_HSE06_eV": 0.63}]}}, "states": [{"method": "HSE06", "charge": 3, "stable_for_fermi_levels_eV": null, "net_spin_μB": 6, "structure": "One Sb lies on a 6-fold site of Sn, with 6 O at 1.95 to 2.06 Å. A 6-fold site of Sn is empty, 3.84 Å from the Sb. Its largest moments, in μB, are 0.96 on O, 0.96 on O, 0.94 on O, 0.94 on O, 0.94 on O and 0.92 on O.", "energy_eV": {"HSE06": 5578.294}, "of_which_Kumagai_Oba_correction_eV": 0.442}, {"method": "HSE06", "charge": 2, "stable_for_fermi_levels_eV": null, "net_spin_μB": 5, "structure": "One Sb lies on a 6-fold site of Sn, with 6 O at 1.90 to 2.03 Å. A 6-fold site of Sn is empty, 3.72 Å from the Sb. Its largest moments, in μB, are 0.96 on O, 0.95 on O, 0.94 on O, 0.94 on O and 0.94 on O.", "energy_eV": {"HSE06": 5578.305}, "of_which_Kumagai_Oba_correction_eV": -0.035}, {"method": "HSE06", "charge": 1, "stable_for_fermi_levels_eV": [0.0, 1.42], "net_spin_μB": 0, "structure": "One O lies 0.99 Å from a 6-fold site of Sn, with 2 O at 1.40 to 1.45 Å. One Sb lies on a 6-fold site of Sn, with 6 O at 1.88 to 2.06 Å. A 3-fold site of O is empty, 2.79 Å from the O and 3.76 Å from the Sb. Those two atoms are 3.64 Å apart.", "energy_eV": {"HSE06": 5577.86}, "of_which_Kumagai_Oba_correction_eV": -0.176, "nearest_atoms": ["O 0.47 1.11 1.29", "Sb 0.49 0.17 -2.22", "O -0.09 1.41 2.53", "O 1.78 1.69 1.13", "O -0.56 1.08 -0.96", "O 1.40 -0.78 -0.86", "O 1.40 -0.71 -3.82", "O 1.91 1.64 -2.27", "O -0.95 -1.30 -2.32", "O -0.41 1.07 -3.84", "Sn -1.95 -2.27 -0.82", "Sn -1.96 -2.30 2.69", "O -2.66 -2.99 0.93", "O 1.38 -0.90 2.67", "O -3.26 -0.75 2.52", "O -0.40 -3.56 -0.65", "O -0.99 3.52 0.90", "O -3.25 -0.73 -0.67"], "next_state_found": {"method": "HSE06", "higher_by_eV": {"HSE06": 0.05}, "net_spin_μB": 2, "structure": "One O lies between the sites, with 1 O at 1.19 Å. One Sb lies on a 6-fold site of Sn, with 6 O at 1.89 to 2.07 Å. A 3-fold site of O is empty, 1.45 Å from the O and 3.73 Å from the Sb. A 6-fold site of Sn is empty, 1.08 Å from the O and 3.10 Å from the Sb. The two empty sites are 2.06 Å apart. Those two atoms are 3.67 Å apart. Its largest moments, in μB, are 1.07 on O and 0.78 on O."}}, {"method": "HSE06", "charge": 0, "stable_for_fermi_levels_eV": [1.42, 1.95], "net_spin_μB": 1, "structure": "One O lies between the sites, with 1 O at 1.29 Å and 1 Sn at 2.39 Å. One Sb lies on a 6-fold site of Sn, with 6 O at 1.89 to 2.07 Å. A 3-fold site of O is empty, 1.32 Å from the O and 3.74 Å from the Sb. A 6-fold site of Sn is empty, 1.72 Å from the O and 3.11 Å from the Sb. The two empty sites are 2.06 Å apart. Those two atoms are 4.16 Å apart. Its largest moments, in μB, are 0.59 on O and 0.36 on O.", "energy_eV": {"HSE06": 5579.277}, "of_which_Kumagai_Oba_correction_eV": 0, "nearest_atoms": ["O -0.77 0.08 1.34", "Sb 0.74 0.47 -2.52", "O -0.43 1.04 2.14", "O 1.62 -0.55 -1.19", "O -0.27 1.38 -1.21", "O 2.17 1.90 -2.62", "O 1.63 -0.44 -4.14", "O -0.16 1.35 -4.15", "O -0.73 -0.99 -2.64", "O 2.22 1.98 0.60", "Sn -1.64 -1.91 2.33", "O 1.69 -0.55 2.33", "Sn -1.71 -1.99 -1.15", "O -2.41 -2.68 0.60", "O -3.11 -0.49 2.22", "O -2.62 1.95 0.57", "O -0.72 -1.02 3.88", "O -0.18 -3.31 -1.01", "O -3.03 -0.46 -1.00", "O -0.17 -3.32 2.19"], "next_state_found": {"method": "HSE06", "higher_by_eV": {"HSE06": 0.11}, "net_spin_μB": 1, "structure": "One O lies between the sites, with 1 O at 1.30 Å. One Sb lies on a 6-fold site of Sn, with 6 O at 1.88 to 2.07 Å. A 3-fold site of O is empty, 1.55 Å from the O and 4.91 Å from the Sb. A 6-fold site of Sn is empty, 1.21 Å from the O and 3.12 Å from the Sb. The two empty sites are 2.07 Å apart. Those two atoms are 3.79 Å apart. Its largest moments, in μB, are 0.71 on O and 0.25 on O."}}, {"method": "HSE06", "charge": -1, "stable_for_fermi_levels_eV": null, "net_spin_μB": 2, "structure": "One Sb lies on a 6-fold site of Sn, with 6 O at 1.89 to 2.07 Å. A 6-fold site of Sn is empty, 3.11 Å from the Sb. Its largest moments, in μB, are 0.94 on O and 0.92 on O.", "energy_eV": {"HSE06": 5581.472}, "of_which_Kumagai_Oba_correction_eV": 0.467}, {"method": "HSE06", "charge": -2, "stable_for_fermi_levels_eV": [1.95, 2.23], "net_spin_μB": 1, "structure": "One Sb lies on a 6-fold site of Sn, with 6 O at 1.88 to 2.07 Å. A 6-fold site of Sn is empty, 3.11 Å from the Sb. Its largest moments, in μB, are 0.91 on O.", "energy_eV": {"HSE06": 5583.168}, "of_which_Kumagai_Oba_correction_eV": 1.213, "nearest_atoms": ["Sb 0.00 0.00 1.56", "O -0.95 0.97 0.26", "O 0.96 -0.98 0.26", "O -1.44 -1.43 1.66", "O 1.44 1.42 1.66", "O -0.90 0.90 3.19", "O 0.90 -0.90 3.19", "O 1.54 1.47 -1.58", "O -1.50 -1.51 -1.56", "O -0.96 0.99 -3.29", "O 0.83 -1.16 -3.35"], "next_state_found": {"method": "HSE06", "higher_by_eV": {"HSE06": 0.29}, "net_spin_μB": 1, "structure": "One Sb lies on a 6-fold site of Sn, with 6 O at 1.89 to 2.06 Å. A 6-fold site of Sn is empty, 3.13 Å from the Sb. Its largest moments, in μB, are 0.93 on O."}}, {"method": "HSE06", "charge": -3, "stable_for_fermi_levels_eV": [2.23, 2.84], "net_spin_μB": 0, "structure": "One Sb lies on a 6-fold site of Sn, with 6 O at 1.88 to 2.07 Å. A 6-fold site of Sn is empty, 3.13 Å from the Sb.", "energy_eV": {"HSE06": 5585.399}, "of_which_Kumagai_Oba_correction_eV": 2.32, "nearest_atoms": ["Sb 0.00 0.00 1.57", "O -0.96 0.97 0.27", "O 0.96 -0.97 0.27", "O 1.44 1.43 1.66", "O -1.44 -1.43 1.66", "O 0.90 -0.90 3.20", "O -0.90 0.90 3.20", "O -1.51 -1.51 -1.56", "O 1.51 1.51 -1.56", "O 0.98 -1.00 -3.31", "O -0.98 1.00 -3.31"]}], "search": {"charges_tried": [-5, -4, -3, -2, -1, 0, 1, 2, 3], "r2SCAN_relaxations_in_the_small_cell": 562, "r2SCAN_relaxations_in_the_main_cell": 49, "HSE06_relaxations": 41}, "host_crystal": {"lattice": "relaxed in r²SCAN", "primitive_cell_Å": ["0.0000 0.0000 3.2003", "4.7600 0.0000 0.0000", "0.0000 4.7600 0.0000"], "atoms_Å": ["Sn 0.0000 0.0000 0.0000", "Sn 2.3800 2.3800 1.6002", "O 1.4560 1.4560 0.0000", "O 3.3040 3.3040 0.0000", "O 0.9240 3.8361 1.6002", "O 3.8361 0.9240 1.6002"], "static_permittivity_in_r2SCAN_xx_yy_zz": [11.9, 11.9, 9.6], "supercells": {"small": {"atoms": 72, "nearest_image_Å": 9.6}, "main": {"atoms": 120, "nearest_image_Å": 12.4, "matrix": [[-2, 2, -1], [2, -1, -2], [-2, -2, 1]], "k_point": [0.188, -0.23, 0.25]}, "large": {"atoms": 288, "nearest_image_Å": 16.5}}}, "notes_on_the_results": {"notes_with_values_in_HSE06_unless_they_name_another_method": ["Sb_Sn–v_Sn(+1) is metastable: in HSE06 the same atoms are 0.13 eV lower as another defect, which isn't counted and wasn't itself searched. There: One O lies 0.87 Å from a 6-fold site of Sn, with 1 O at 1.20 Å. One Sb lies on a 6-fold site of Sn, with 6 O at 1.89 to 2.07 Å. A 3-fold site of O is empty, 1.72 Å from the O and 4.91 Å from the Sb. Those two atoms are 3.47 Å apart. Its largest moments, in μB, are 1.13 on O and 0.68 on O.", "Sb_Sn–v_Sn(+1) has another spin within 0.1 eV, so its spin is undecided.", "Sb_Sn–v_Sn(+1) has more of the host's atoms off their sites than at -3, so its further carriers may be held by the rearranged host as much as by the defect.", "Sb_Sn–v_Sn(0) has more of the host's atoms off their sites than at -3, so its further carriers may be held by the rearranged host as much as by the defect.", "In HSE06, for Fermi levels from 0.00 to 1.22 eV, the atoms of Sb_Sn–v_Sn are lowest at the charge +2, by up to 1.32 eV, with an atom on or near another's site. That is taken as another defect and isn't counted, so the charges that are given as stable there are only metastable. There: One O lies 0.92 Å from a 6-fold site of Sn, with 2 O at 1.28 to 1.38 Å. One Sb lies on a 6-fold site of Sn, with 6 O at 1.89 to 2.06 Å. A 3-fold site of O is empty, 2.71 Å from the O and 3.75 Å from the Sb. Those two atoms are 3.64 Å apart. Its largest moments, in μB, are 0.46 on O and 0.39 on O.", "Sb_Sn–v_Sn(+2) has a state in which atoms of the host have joined or left their sites to take the further holes, which isn't counted. It would lie under the less positive charges for a Fermi level below 1.08 eV.", "v_Sn(0) is metastable: in r²SCAN the same atoms are 0.17 eV lower as another defect, which isn't counted and wasn't itself searched. There: One O lies 0.90 Å from a 6-fold site of Sn, with 2 O at 1.40 to 1.51 Å. A 3-fold site of O is empty, 2.01 Å from the O.", "v_Sn(0) has another spin within 0.1 eV, so its spin is undecided.", "v_Sn(0) has more of the host's atoms off their sites than at -4, so its further carriers may be held by the rearranged host as much as by the defect.", "v_Sn(-1) has more of the host's atoms off their sites than at -4, so its further carriers may be held by the rearranged host as much as by the defect.", "v_Sn(-4) has a charge correction of 3.7 eV, so its energy is less sure.", "In r²SCAN, at some Fermi levels, the atoms of v_Sn are lower as another defect of charge +1, which isn't counted. There: One O lies 0.80 Å from a 6-fold site of Sn, with 2 O at 1.38 to 1.40 Å. A 3-fold site of O is empty, 2.23 Å from the O. Its largest moments, in μB, are 0.35 on O, 0.34 on O and 0.16 on O.", "v_Sn(+1) has a state in which atoms of the host have joined or left their sites to take the further holes, which isn't counted. It would lie under the less positive charges for a Fermi level below 1.63 eV.", "v_Sn(+2) has a state in which atoms of the host have joined or left their sites to take the further holes, which isn't counted. It would lie under the less positive charges for a Fermi level below 1.31 eV."]}, "run_times": ["search of many r²SCAN relaxations, four at a time, in the small cell, 15 runs (71 to 72 atoms): 563 to 2,942 s each on 16 vCPUs (AMD EPYC).", "r²SCAN relaxation, in the main cell, 52 runs: 39 to 979 s each on 8 vCPUs (AMD EPYC).", "HSE06 band edges, in the primitive cell (6 atoms): 9 s on 32 vCPUs (AMD EPYC).", "r²SCAN band edges, in the primitive cell, 2 runs (6 atoms): 8 s each on 32 vCPUs (AMD EPYC).", "HSE06 relaxation, in the main cell, 42 runs: 6 to 26 s each on one H100.", "r²SCAN relaxation, in the large cell, 5 runs: 4 to 11 s each on one H100.", "PBE0 relaxation, in the main cell, 5 runs: 5 to 9 s each on one H100.", "PBE0 band edges, in the primitive cell (6 atoms): 8 s on 32 vCPUs (AMD EPYC)."]}